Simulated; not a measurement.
{"material": "monolayer SnSe₂ on VSe₂", "family": "contacts to monolayer semiconductors", "design": {"channel": "SnSe2", "contact": "VSe2", "face": null}, "system": "monolayer SnSe₂ on VSe₂", "channel": "SnSe₂", "contact": "VSe₂", "contact_structure": "1T", "contact_face": "(0001)", "method": "One unstrained sheet on a slab of the contact, relaxed in r²SCAN+rVV10 by our DFT code, with 0.1 eV of Gaussian smearing, from a structure that the learned potential PET-MAD had chosen and relaxed. The free sheet's HSE06 band edges, with spin–orbit shifts from r²SCAN in VASP, are placed by the electrostatic potential at the sheet's innermost atoms. The values are the cells' weighted mean.", "check_against_measurements": {"summary": "Against published spectra of 18 monolayers on clean conductors (such as those of Bruix et al.), hole barriers were 0.20 eV off (root mean square, and 0.64 at worst), and the change from one channel to another 0.13 eV off, while three monolayer transistors' electron barriers (Xing et al. and Liu et al.) were 0.16 to 0.63 eV under the calculated ones. The change from one contact to another is much less sure: in those spectra it was 0.23 eV off, no better than predicting no change (0.20), and in devices, mostly of thicker flakes that were calculated as one sheet, it was 0.34 eV off against 0.42, a gain that rests on one laboratory's series, with only 5 of 14 large calculated changes measured at half their size or more. One more measured contact gave no result, as its relaxation didn't settle. A later comparison, with one spectrum each of MoSSe, WSSe, PtTe₂, phosphorene, arsenene and PbI₂ (such as that of Sakano et al.), was worse: their hole barriers were 0.38 eV off (0.73 for phosphorene), and a change of channel 0.41 eV, against 0.73 for predicting none. Beyond those, only the dichalcogenides of Mo and W, PtSe₂, InSe and GaSe were compared. The other properties, the metallic compounds and most of the other contacts weren't.", "properties": {"electron barrier": {"bar": "missed, with an error of 0.23 eV in a change of contact in spectra, against 0.20 for predicting no change, though it met the bar in devices and, over all the spectra, for a change of channel", "least_change_taken_as_resolved": "0.45 eV"}, "hole barrier": {"bar": "missed, with an error of 0.23 eV in a change of contact in spectra, against 0.20 for predicting no change, though it met the bar in devices and, over all the spectra, for a change of channel", "least_change_taken_as_resolved": "0.45 eV"}}, "failed": {"a barrier's change between two contacts, against spectra": "an error in a change of 0.23 eV, against a bar of 0.40 and 0.20 for predicting no change, though it beat that against devices"}}, "limits": "This is an ideal, clean and static contact to an undoped sheet, unlike a metal that is evaporated straight onto one. The free sheet's edges are moved rigidly, which leaves out the contact's screening of the gap and the mixing of their states. Barriers read from transistors can be far lower. Only pure Fe, Co and Ni have spin, and no charge density wave is looked for, though a contact's free top layer can relax into one. The sheet can shift one thin slab's work function by up to about 0.3 eV.", "definitions": "The electron barrier is the sheet's conduction edge less the Fermi level, and the hole barrier the Fermi level less its valence edge. The spacing is between the two facing planes of atoms. The work of separation parts the two without letting either relax.", "free_sheet": {"structure": "1T", "lattice_A": [3.816, 3.816], "ionisation_energy_eV": 6.482, "electron_affinity_eV": 5.047}, "values": {"electron_barrier_eV": 0.273, "hole_barrier_eV": 1.162, "work_function_of_slab_underside_eV": 5.226, "vacuum_level_change_on_adding_sheet_eV": 0.1, "rigid_work_of_separation_J_per_m2": 0.253, "spacing_between_outer_planes_A": 3.446}, "cells": [{"contact_thickness": "2 layers", "contact_strains": [-0.0082, -0.0082], "area_A2": 37.84, "weight": 0.549, "values": {"electron_barrier_eV": 0.258, "hole_barrier_eV": 1.177, "work_function_of_slab_underside_eV": 5.199, "vacuum_level_change_on_adding_sheet_eV": 0.113, "rigid_work_of_separation_J_per_m2": 0.251, "spacing_between_outer_planes_A": 3.47}, "largest_force_eV_per_A": 0.009, "structure_from_learned_potential": {"cell_A": [[0.0, 6.61, 0.0], [-5.724, -3.305, 0.0], [0.0, 0.0, 30.039]], "symbols": ["Sn", "Se", "Se", "Sn", "Se", "Se", "Sn", "Se", "Se", "Se", "Se", "Se", "Se", "V", "V", "V", "V", "Se", "Se", "Se", "Se", "Se", "Se", "Se", "Se", "V", "V", "V", "V", "Se", "Se", "Se", "Se"], "positions_A": [[-4.561, -0.314, 21.461], [-4.558, 1.889, 23.034], [-2.648, 0.779, 19.883], [-0.745, -0.313, 21.476], [-0.748, 1.896, 23.035], [1.158, 0.792, 19.877], [-2.654, 2.993, 21.459], [-2.66, 5.192, 23.039], [-0.75, 4.105, 19.882], [0.02, 3.331, 16.448], [-2.85, 1.692, 16.443], [0.007, 0.027, 16.454], [-2.848, -1.621, 16.46], [-0.94, 1.68, 14.883], [-3.8, 0.028, 14.884], [-0.942, 4.983, 14.887], [-3.806, 3.337, 14.885], [-4.756, -1.625, 13.326], [-1.894, 0.026, 13.326], [-4.757, 1.68, 13.328], [-1.894, 3.333, 13.327], [0.0, 3.305, 10.127], [-2.862, 1.652, 10.127], [0.0, 0.0, 10.127], [-2.862, -1.652, 10.127], [-0.954, 1.652, 8.566], [-3.816, 0.0, 8.566], [-0.954, 4.957, 8.566], [-3.816, 3.305, 8.566], [-4.77, -1.652, 7.0], [-1.908, 0.0, 7.0], [-4.77, 1.652, 7.0], [-1.908, 3.305, 7.0]]}, "structure_after_dft": {"cell_A": [[0.0, 6.61, 0.0], [-5.724, -3.305, 0.0], [0.0, 0.0, 30.039]], "symbols": ["Sn", "Se", "Se", "Sn", "Se", "Se", "Sn", "Se", "Se", "Se", "Se", "Se", "Se", "V", "V", "V", "V", "Se", "Se", "Se", "Se", "Se", "Se", "Se", "Se", "V", "V", "V", "V", "Se", "Se", "Se", "Se"], "positions_A": [[-4.561, -0.315, 21.458], [-4.559, 1.89, 23.035], [-2.651, 0.779, 19.882], [-0.748, -0.314, 21.467], [-0.747, 1.894, 23.034], [1.162, 0.79, 19.876], [-2.655, 2.996, 21.456], [-2.658, 5.193, 23.044], [-0.75, 4.102, 19.88], [0.017, 3.322, 16.406], [-2.854, 1.685, 16.403], [0.005, 0.018, 16.411], [-2.849, -1.628, 16.418], [-0.943, 1.674, 14.838], [-3.801, 0.023, 14.839], [-0.944, 4.976, 14.839], [-3.809, 3.334, 14.839], [-4.76, -1.628, 13.282], [-1.896, 0.021, 13.283], [-4.759, 1.675, 13.285], [-1.899, 3.327, 13.284], [0.0, 3.305, 10.172], [-2.862, 1.652, 10.172], [0.0, 0.0, 10.172], [-2.862, -1.652, 10.172], [-0.954, 1.652, 8.618], [-3.816, 0.0, 8.618], [-0.954, 4.957, 8.618], [-3.816, 3.305, 8.618], [-4.77, -1.652, 7.046], [-1.908, 0.0, 7.046], [-4.77, 1.652, 7.046], [-1.908, 3.305, 7.046]]}}, {"contact_thickness": "2 layers", "contact_strains": [0.01, 0.01], "area_A2": 88.29, "weight": 0.451, "values": {"electron_barrier_eV": 0.292, "hole_barrier_eV": 1.143, "work_function_of_slab_underside_eV": 5.259, "vacuum_level_change_on_adding_sheet_eV": 0.085, "rigid_work_of_separation_J_per_m2": 0.254, "spacing_between_outer_planes_A": 3.418}, "largest_force_eV_per_A": 0.012, "structure_from_learned_potential": {"cell_A": [[-1.908, 9.915, 0.0], [-7.632, -6.61, 0.0], [0.0, 0.0, 29.859]], "symbols": ["Sn", "Se", "Se", "Sn", "Se", "Se", "Sn", "Se", "Se", "Sn", "Se", "Se", "Sn", "Se", "Se", "Sn", "Se", "Se", "Sn", "Se", "Se", "Se", "Se", "Se", "Se", "Se", "Se", "Se", "Se", "Se", "V", "V", "V", "V", "V", "V", "V", "V", "V", "Se", "Se", "Se", "Se", "Se", "Se", "Se", "Se", "Se", "Se", "Se", "Se", "Se", "Se", "Se", "Se", "Se", "Se", "V", "V", "V", "V", "V", "V", "V", "V", "V", "Se", "Se", "Se", "Se", "Se", "Se", "Se", "Se", "Se"], "positions_A": [[-11.501, 1.661, 21.283], [-11.502, 3.865, 22.855], [-9.587, 2.757, 19.715], [-13.403, 4.969, 21.28], [-13.404, 7.174, 22.856], [-11.508, 6.068, 19.695], [-9.592, 4.971, 21.292], [-9.597, 7.176, 22.857], [-7.694, 6.077, 19.708], [-11.498, 8.274, 21.281], [-11.5, 10.472, 22.857], [-9.58, 9.374, 19.697], [-5.772, 4.972, 21.288], [-5.777, 7.173, 22.855], [-3.863, 6.078, 19.693], [-7.682, 8.277, 21.283], [-7.679, 10.479, 22.855], [-5.774, 9.375, 19.69], [-9.588, 11.577, 21.293], [-9.591, 13.784, 22.859], [-7.68, 12.696, 19.708], [-1.285, 6.622, 16.302], [-3.822, 4.406, 16.31], [-0.632, 3.313, 16.304], [-6.376, 2.203, 16.282], [-3.184, 1.111, 16.311], [-0.002, 0.015, 16.273], [-5.732, -1.099, 16.312], [-4.456, 7.72, 16.31], [-6.994, 5.505, 16.285], [-1.914, 4.775, 14.769], [-4.457, 2.572, 14.76], [-1.284, 1.481, 14.755], [-7.005, 0.359, 14.755], [-3.822, -0.73, 14.771], [-2.553, 8.081, 14.754], [-6.361, -2.934, 14.757], [-5.083, 5.879, 14.76], [-7.635, 3.675, 14.737], [-7.637, -1.469, 13.224], [-2.547, 2.944, 13.224], [-6.999, -4.766, 13.216], [-5.089, 0.733, 13.227], [-1.915, -0.362, 13.225], [-8.273, 1.833, 13.215], [-4.45, -2.566, 13.228], [-3.181, 6.243, 13.224], [-5.719, 4.042, 13.218], [-1.272, 6.61, 10.081], [-3.816, 4.407, 10.081], [-0.636, 3.305, 10.081], [-6.36, 2.203, 10.081], [-3.18, 1.102, 10.081], [0.0, 0.0, 10.081], [-5.724, -1.102, 10.081], [-4.452, 7.712, 10.081], [-6.996, 5.508, 10.081], [-1.908, 4.774, 8.546], [-4.452, 2.57, 8.546], [-1.272, 1.469, 8.546], [-6.996, 0.367, 8.546], [-3.816, -0.734, 8.546], [-2.544, 8.079, 8.546], [-6.36, -2.938, 8.546], [-5.088, 5.875, 8.546], [-7.632, 3.672, 8.546], [-7.632, -1.469, 7.0], [-2.544, 2.938, 7.0], [-6.996, -4.774, 7.0], [-5.088, 0.734, 7.0], [-1.908, -0.367, 7.0], [-8.268, 1.836, 7.0], [-4.452, -2.57, 7.0], [-3.18, 6.243, 7.0], [-5.724, 4.039, 7.0]]}, "structure_after_dft": {"cell_A": [[-1.908, 9.915, 0.0], [-7.632, -6.61, 0.0], [0.0, 0.0, 29.859]], "symbols": ["Sn", "Se", "Se", "Sn", "Se", "Se", "Sn", "Se", "Se", "Sn", "Se", "Se", "Sn", "Se", "Se", "Sn", "Se", "Se", "Sn", "Se", "Se", "Se", "Se", "Se", "Se", "Se", "Se", "Se", "Se", "Se", "V", "V", "V", "V", "V", "V", "V", "V", "V", "Se", "Se", "Se", "Se", "Se", "Se", "Se", "Se", "Se", "Se", "Se", "Se", "Se", "Se", "Se", "Se", "Se", "Se", "V", "V", "V", "V", "V", "V", "V", "V", "V", "Se", "Se", "Se", "Se", "Se", "Se", "Se", "Se", "Se"], "positions_A": [[-11.5, 1.662, 21.267], [-11.498, 3.868, 22.844], [-9.588, 2.756, 19.697], [-13.404, 4.971, 21.264], [-13.4, 7.177, 22.841], [-11.506, 6.065, 19.675], [-9.592, 4.972, 21.27], [-9.599, 7.178, 22.842], [-7.695, 6.077, 19.691], [-11.499, 8.275, 21.253], [-11.498, 10.469, 22.842], [-9.578, 9.376, 19.679], [-5.773, 4.972, 21.267], [-5.775, 7.172, 22.844], [-3.866, 6.077, 19.675], [-7.683, 8.277, 21.267], [-7.679, 10.482, 22.844], [-5.774, 9.374, 19.68], [-9.589, 11.579, 21.271], [-9.59, 13.785, 22.845], [-7.678, 12.694, 19.691], [-1.284, 6.618, 16.271], [-3.816, 4.401, 16.283], [-0.626, 3.313, 16.275], [-6.371, 2.194, 16.245], [-3.182, 1.108, 16.279], [-0.0, 0.016, 16.232], [-5.725, -1.103, 16.281], [-4.453, 7.721, 16.279], [-6.983, 5.502, 16.248], [-1.914, 4.775, 14.732], [-4.441, 2.569, 14.722], [-1.285, 1.5, 14.717], [-7.009, 0.345, 14.717], [-3.82, -0.728, 14.723], [-2.563, 8.075, 14.716], [-6.354, -2.924, 14.719], [-5.064, 5.875, 14.722], [-7.623, 3.673, 14.701], [-7.638, -1.473, 13.184], [-2.548, 2.948, 13.181], [-6.998, -4.764, 13.185], [-5.091, 0.734, 13.192], [-1.914, -0.358, 13.19], [-8.273, 1.83, 13.185], [-4.446, -2.567, 13.192], [-3.176, 6.242, 13.182], [-5.713, 4.043, 13.183], [-1.272, 6.61, 10.13], [-3.816, 4.407, 10.13], [-0.636, 3.305, 10.13], [-6.36, 2.203, 10.13], [-3.18, 1.102, 10.13], [0.0, 0.0, 10.13], [-5.724, -1.102, 10.13], [-4.452, 7.712, 10.13], [-6.996, 5.508, 10.13], [-1.908, 4.774, 8.599], [-4.452, 2.57, 8.599], [-1.272, 1.469, 8.599], [-6.996, 0.367, 8.599], [-3.816, -0.734, 8.599], [-2.544, 8.079, 8.599], [-6.36, -2.938, 8.599], [-5.088, 5.875, 8.599], [-7.632, 3.672, 8.599], [-7.632, -1.469, 7.049], [-2.544, 2.938, 7.049], [-6.996, -4.774, 7.049], [-5.088, 0.734, 7.049], [-1.908, -0.367, 7.049], [-8.268, 1.836, 7.049], [-4.452, -2.57, 7.049], [-3.18, 6.243, 7.049], [-5.724, 4.039, 7.049]]}}], "notes_on_the_results": {"notes": ["in the slab's own method the sheet's conduction edge lies at +0.08 eV from the Fermi level, so with 0.1 eV of smearing electrons enter that band and hold the Fermi level there; the electron barrier uses HSE06's edge with its spin–orbit shift, which lies at +0.19 eV from that one"]}, "run_times": ["starting structure from the learned potential PET-MAD, 2 runs (33 to 75 atoms): 16 to 18 s each on 16 vCPUs (AMD EPYC).", "r²SCAN+rVV10 relaxation in our DFT code, 2 runs (33 to 75 atoms): 90 to 487 s each on 16 vCPUs (AMD EPYC).", "r²SCAN+rVV10 single point in our DFT code (33 atoms): 73 s on 16 vCPUs (AMD EPYC).", "r²SCAN+rVV10 single points on the whole and its two parts in our DFT code, 2 runs (33 to 75 atoms): 51 to 183 s each on 16 vCPUs (AMD EPYC).", "r²SCAN+rVV10 single point in our DFT code (75 atoms): 140 s on 60 vCPUs (Intel Xeon)."]}